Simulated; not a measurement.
{"formula": "Th2PuP3", "space_group": "Immm", "property": "relaxed structure and formation energy", "method": {"name": "r²SCAN", "program": "dft", "known_error": "On compounds of Pa to Cm in our tests, with or without rVV10, it missed over 50 measured formation enthalpies by 0.07 to 0.08 eV per atom and 147 volumes by 2.2% on average."}, "notes": ["A learned potential took the relaxation's first steps, and DFT finished it. No distortion of lower symmetry was looked for, except any that an order of spins or orbitals brings, so the crystal may be unstable against one.", "The values with spin–orbit coupling rest on a further run, with no atom moved and the spins started along c. All the others leave it out. With Pa to Cm we haven't tested the coupling's effect on the formation energy against measurement, and it can differ much between functionals and between programs.", "The hull is built from a list of measured and predicted phases of these elements, in the same method. Most of those were relaxed by a learned potential and then loosely by DFT, which in a few left the potential's cell as it was.", "In our tests the cohesive energies of Th to Cm missed by up to 1 eV per atom.", "The density takes Pu's mass number as 244.", "The states at the Fermi level are averaged over about 0.1 eV.", "A label such as P1 counts that element's sites, in the structure's order.", "Our list of phases has no other structure of this formula, so none was compared.", "A partly filled 5f shell has several states in r²SCAN, and a calculation can end in one that is up to 0.1 eV per atom above the lowest, with another gap and another ranking of the magnetic orders. In our tests, r²SCAN's volumes for metals with moments on plutonium ran from 6% too small to 10% too large.", "The moments on plutonium are the spins alone, without the orbital moment, which opposes the spin and is usually as large or larger. The real moments on plutonium, and their order, may be quite different, and in many such metals they vanish. With five 5f electrons plutonium's real moment is about 1 μB at most, and with six it is zero, so a larger spin here doesn't mean a larger real moment.", "Thorium and plutonium have no stable isotopes, so this crystal is radioactive.", "DFT can miss strong correlation in the 5f bands of plutonium, so the real states at the Fermi level may be quite different.", "r²SCAN can give a metal moments that are too large, or that the real one lacks, and can choose the wrong order."], "values": {"formation_energy_eV_per_atom": -1.695, "energy_above_hull_meV_per_atom": 8, "cohesive_energy_eV_per_atom": 5.91, "band_gap_eV": 0.0, "states_at_fermi_level_per_eV_per_atom": 0.5, "unenhanced_sommerfeld_coefficient_mJ_per_K2_per_mol_of_atoms": 1.18, "density_g_per_cm3": 8.92, "volume_Å3_per_atom": 24.85, "magnetic_order": "antiferromagnetic", "kind_of_order_is_decided_in_this_method": true, "net_moment_μB_per_formula_unit": 0.0, "formation_energy_with_spin_orbit_eV_per_atom": -1.691, "band_gap_with_spin_orbit_eV": 0.0, "states_at_fermi_level_with_spin_orbit_per_eV_per_atom": 0.52, "dimensions_of_bonding": 3, "is_polar": false, "nearest_neighbours_Å": {"Pu–P": 2.9, "Th–P": 2.91}, "neighbours": {"Th": "6 P (2 at 2.91, 2 at 2.92 and 2 at 2.94 Å) [ThP₆ octahedron]", "Pu": "6 P (4 at 2.90 and 2 at 2.92 Å) [PuP₆ octahedron]", "P1": "4 Th at 2.91 Å and 2 Pu at 2.92 Å", "P2": "2 Pu at 2.90 Å and 4 Th (2 at 2.92 and 2 at 2.94 Å)"}, "lowest_mixture_of_other_formulas": [{"formula": "ThPuP2", "space_group": "R-3m", "share_of_atoms": 0.667, "formation_energy_eV_per_atom": -1.684, "structure_is_from": "Alexandria"}, {"formula": "ThP", "space_group": "Fm-3m", "share_of_atoms": 0.333, "formation_energy_eV_per_atom": -1.741, "structure_is_from": "the Materials Project"}], "energy_above_that_mixture_meV_per_atom": 8}, "structure": {"cell": {"a": 4.133, "b": 5.842, "c": 12.351}, "sites": [["Th", "4i", 0, 0, 0.3336], ["Pu", "2a", 0, 0, 0], ["P", "2d", 0.5, 0, 0.5], ["P", "4j", 0.5, 0, 0.1645]], "relaxed_in": "r²SCAN", "before_relaxation": {"source": "a calculated one from the Alexandria database", "space_group": "Immm", "cell": {"a": 4.12, "b": 5.811, "c": 12.281}, "sites": [["Th", "4i", 0, 0, 0.3324], ["Pu", "2a", 0, 0, 0], ["P", "2d", 0.5, 0, 0.5], ["P", "4j", 0.5, 0, 0.1622]]}}, "notes_on_the_results": {"notes": ["Through its 6 P, Th shares edges with 7 Th and 5 Pu, and corners with 4 Th (Th–P–Th 179 to 180°) and 2 Pu. Through its 6 P, Pu shares edges with 10 Th and 2 Pu, and corners with 4 Th and 2 Pu (Pu–P–Pu 180°).", "The formation energy is relative to fcc Th, distorted δ-Pu (not its usual form, antiferromagnetic in r²SCAN, unlike the real metal) and black P (measured enthalpies usually start from red P or else from white P, which lies higher).", "The relaxed crystal is itself among the listed phases, one from Alexandria."]}, "run_times": {"relaxation_and_ground_state": ["The learned potential PET-OMat, first guess at the structure, which DFT may not use (6 atoms): 13 s on 4 vCPUs (AMD EPYC).", "r²SCAN single point, 6 runs (spin-polarised): from 35 s (6 atoms, 64 k-points) to 3.4 min (6 atoms, 576 k-points) on 4 vCPUs (Intel Xeon), summing to 7.4 min.", "r²SCAN single point, 4 runs (12 atoms, spin-polarised): from 26 s (96 k-points, light settings) to 46 s (288 k-points) on 16 vCPUs (Intel Xeon), summing to 2.3 min.", "r²SCAN relaxation, 2 runs (spin-polarised): 1.9 min (12 atoms, 140 k-points, 4 steps) and 1.9 min (6 atoms, 243 k-points, 6 steps) on 16 vCPUs (Intel Xeon).", "r²SCAN single point with band energies (12 atoms, 288 k-points, bands at 150 k-points, spin-polarised): 78 s on 16 vCPUs (Intel Xeon).", "r²SCAN single point with density of states (12 atoms, 64 k-points, 512-point k-mesh for the density of states, spin-polarised): 37 s on 16 vCPUs (Intel Xeon).", "r²SCAN+SOC single point with density of states (12 atoms, 64 k-points, 512-point k-mesh for the density of states): 7.0 min on 16 vCPUs (Intel Xeon).", "Together these used 4.5 vCPU-hours."]}}